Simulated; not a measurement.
{"formula": "C11H13FO4", "space_group": "C2", "property": "electric field gradients and quadrupole couplings", "method": {"name": "r²SCAN+rVV10", "program": "dft", "known_error": "In our tests on 74 crystals, 83 quadrupole couplings of various elements lay typically 10% from the measured ones, and within 25% four times in five, though small ones can be far off."}, "notes": ["The gradients are for atoms at rest. Vzz is the tensor's principal value of largest size. A coupling is the size of eQVzz/h, for the isotope's tabulated quadrupole moment Q (Stone, IAEA, INDC(NDS)-0833, 2021). A site's number counts its element's sites in the structure's order.", "Our tests had no ²H. Where water or a CH₃, NH₃ or NH₄ group turns, a measured coupling is an average, and can be far smaller.", "The remaining notes are on the crystal's structure and ground state.", "In a crystal of molecules, the gap in r²SCAN+rVV10 was typically 35 to 45% narrower than by G₀W₀ in our tests."], "caution": "Some of these results are doubtful; see the notes after them.", "structure": {"cell": {"a": 13.048, "b": 5.018, "c": 15.247, "beta": 101.68}, "sites": [["C", "4c", 0.0418, 0, 0.3972], ["C", "4c", 0.0655, 0.8098, 0.3388], ["C", "4c", 0.0997, 0.2188, 0.8334], ["C", "4c", 0.1198, 0.1783, 0.4354], ["C", "4c", 0.1513, 0.7087, 0.1497], ["C", "4c", 0.1625, 0.7889, 0.3151], ["C", "4c", 0.1803, 0.5936, 0.2451], ["C", "4c", 0.1819, 0.0083, 0.8296], ["C", "4c", 0.2185, 0.5398, 0.0996], ["C", "4c", 0.2186, 0.1617, 0.4146], ["C", "4c", 0.2393, 0.9699, 0.3547], ["H", "4c", 0.0206, 0.5222, 0.0996], ["H", "4c", 0.0367, 1.0075, 0.5897], ["H", "4c", 0.0186, 0.0262, 0.9092], ["H", "4c", 0.0382, 0.2042, 0.7731], ["H", "4c", 0.1035, 0.3313, 0.4809], ["H", "4c", 0.1344, 0.4171, 0.8348], ["H", "4c", 0.1303, 0.2794, 0.0189], ["H", "4c", 0.1356, 0.4099, 0.249], ["H", "4c", 0.1483, 0.8105, 0.8345], ["H", "4c", 0.1765, 0.9161, 0.1508], ["H", "4c", 0.1842, 0.4593, 0.6625], ["H", "4c", 0.2325, 0.6389, 0.0391], ["H", "4c", 0.2209, 0.8014, 0.5558], ["O", "4c", 0.0435, 0.707, 0.1111], ["O", "4c", 0.0559, 0.197, 0.912], ["O", "4c", 0.1733, 0.2849, 0.0793], ["O", "4c", 0.211, 0.0334, 0.7437], ["F", "4c", 0.011, 0.6371, 0.6978]], "relaxed_in": "r²SCAN+rVV10", "starting_structure": "a measured one from the Crystallography Open Database"}, "values": {"sites": {"C1": {"Vzz_1e21_V_per_m2": 2.28, "asymmetry": 0.25}, "C2": {"Vzz_1e21_V_per_m2": -4.31, "asymmetry": 0.96}, "C3": {"Vzz_1e21_V_per_m2": 4.16, "asymmetry": 0.18}, "C4": {"Vzz_1e21_V_per_m2": 2.83, "asymmetry": 0.16}, "C5": {"Vzz_1e21_V_per_m2": 3.62, "asymmetry": 0.52}, "C6": {"Vzz_1e21_V_per_m2": 2.1, "asymmetry": 0.39}, "C7": {"Vzz_1e21_V_per_m2": 3.52, "asymmetry": 0.23}, "C8": {"Vzz_1e21_V_per_m2": 3.73, "asymmetry": 0.08}, "C9": {"Vzz_1e21_V_per_m2": 3.4, "asymmetry": 0.15}, "C10": {"Vzz_1e21_V_per_m2": 2.76, "asymmetry": 0.04}, "C11": {"Vzz_1e21_V_per_m2": 2.92, "asymmetry": 0.18}, "H1": {"Vzz_1e21_V_per_m2": 3.49, "asymmetry": 0.15, "isotope": "2H", "quadrupole_coupling_size_MHz": 0.241, "highest_NQR_line_MHz": 0.19}, "H2": {"Vzz_1e21_V_per_m2": 2.88, "asymmetry": 0.07, "isotope": "2H", "quadrupole_coupling_size_MHz": 0.199, "highest_NQR_line_MHz": 0.153}, "H3": {"Vzz_1e21_V_per_m2": 3.29, "asymmetry": 0.15, "isotope": "2H", "quadrupole_coupling_size_MHz": 0.227, "highest_NQR_line_MHz": 0.179}, "H4": {"Vzz_1e21_V_per_m2": 2.65, "asymmetry": 0.07, "isotope": "2H", "quadrupole_coupling_size_MHz": 0.183, "highest_NQR_line_MHz": 0.141}, "H5": {"Vzz_1e21_V_per_m2": 2.89, "asymmetry": 0.06, "isotope": "2H", "quadrupole_coupling_size_MHz": 0.2, "highest_NQR_line_MHz": 0.153}, "H6": {"Vzz_1e21_V_per_m2": 2.72, "asymmetry": 0.08, "isotope": "2H", "quadrupole_coupling_size_MHz": 0.188, "highest_NQR_line_MHz": 0.145}, "H7": {"Vzz_1e21_V_per_m2": 3.45, "asymmetry": 0.15, "isotope": "2H", "quadrupole_coupling_size_MHz": 0.238, "highest_NQR_line_MHz": 0.188}, "H8": {"Vzz_1e21_V_per_m2": 2.58, "asymmetry": 0.05, "isotope": "2H", "quadrupole_coupling_size_MHz": 0.178, "highest_NQR_line_MHz": 0.136}, "H9": {"Vzz_1e21_V_per_m2": 2.68, "asymmetry": 0.05, "isotope": "2H", "quadrupole_coupling_size_MHz": 0.185, "highest_NQR_line_MHz": 0.141}, "H10": {"Vzz_1e21_V_per_m2": 2.54, "asymmetry": 0.08, "isotope": "2H", "quadrupole_coupling_size_MHz": 0.175, "highest_NQR_line_MHz": 0.135}, "H11": {"Vzz_1e21_V_per_m2": 2.86, "asymmetry": 0.05, "isotope": "2H", "quadrupole_coupling_size_MHz": 0.198, "highest_NQR_line_MHz": 0.151}, "H12": {"Vzz_1e21_V_per_m2": 2.6, "asymmetry": 0.08, "isotope": "2H", "quadrupole_coupling_size_MHz": 0.18, "highest_NQR_line_MHz": 0.139}, "H13": {"Vzz_1e21_V_per_m2": 2.88, "asymmetry": 0.06, "isotope": "2H", "quadrupole_coupling_size_MHz": 0.199, "highest_NQR_line_MHz": 0.152}, "O1": {"Vzz_1e21_V_per_m2": -16.8, "asymmetry": 0.86, "Vzz_axis": "at 90° to the line to its nearest atom, an H", "isotope": "17O", "quadrupole_coupling_size_MHz": 10.4, "highest_NQR_line_MHz": 2.81}, "O2": {"Vzz_1e21_V_per_m2": -15.8, "asymmetry": 0.9, "Vzz_axis": "at 90° to the line to its nearest atom, an H", "isotope": "17O", "quadrupole_coupling_size_MHz": 9.76, "highest_NQR_line_MHz": 2.62}, "O3": {"Vzz_1e21_V_per_m2": 16.0, "asymmetry": 0.96, "Vzz_axis": "at 46° to the line to its nearest atom, an H", "isotope": "17O", "quadrupole_coupling_size_MHz": 9.91, "highest_NQR_line_MHz": 2.64}, "O4": {"Vzz_1e21_V_per_m2": -18.9, "asymmetry": 0.97, "isotope": "17O", "quadrupole_coupling_size_MHz": 11.7, "highest_NQR_line_MHz": 3.1}, "F": {"Vzz_1e21_V_per_m2": 27.2, "asymmetry": 0.17}}}, "ground_state": {"method": "r²SCAN+rVV10", "program": "dft", "energy_above_hull_meV_per_atom": 228, "magnetic_order": "none"}, "notes_on_the_results": {"notes": ["By Löwdin's projections, O1's p orbital along the axis of Vzz holds 1.92 electrons, and the two across it 1.49 each on average; O3's p orbital along the axis of Vzz holds 1.32 electrons, and the two across it 1.80 each on average; O4's p orbital along the axis of Vzz holds 1.89 electrons, and the two across it 1.43 each on average. These counts move charge from anions to cations, so they compare only between sites with like neighbours, and to about 0.03 electron. In our tests such counts followed large changes of a gradient, but not always those of about 10%.", "Where the asymmetry is near 1, Vzz's sign and axis say little."]}, "run_times": {"this_property": ["r²SCAN+rVV10 single point with electric field gradients (58 atoms, 96 k-points): 27 s on 16 vCPUs (AMD EPYC).", "r²SCAN+rVV10 single point (58 atoms, 96 k-points): 42 s on 16 vCPUs (AMD EPYC).", "Together these used 18 vCPU-minutes."]}}